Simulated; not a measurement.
{"formula": "Rh5AuZn6", "space_group": "Immm", "property": "optical response and colour of a metal", "method": {"name": "r²SCAN", "program": "dft", "known_error": "In our tests on 21 metals, its reflectance near 633 nm missed the measured one by 4 percentage points in the median, but by 19 to 28 in copper, TiN and AuAl₂, and in an earlier test by 38 in VN."}, "notes": ["The spectrum is that of independent particles, without local fields or spin–orbit coupling. The free electrons' damping isn't calculated, but taken as 0.1 eV. The transitions between bands are smeared by 0.1 eV, and their lifetimes, which would smooth peaks and dips, are left out.", "A reflectance is a flat surface's at normal incidence, and the colour is that of its mirror reflection in daylight. They and ε are means over polarisations. The film is free-standing and has that mean ε, and the sunlight is AM1.5G. The sphere is far smaller than the wavelength, and a value for a range is a mean over photon energy.", "The lowest plasmon is taken as the first energy at which ε₁ rises through zero with an ε₂ under 2, or under 5 if that zero is sharp. The strongest peak of energy loss can lie far higher. Over 8 eV ε₁ often grazes zero, so the plasmon can be many eV wide, and another zero could have counted. Its energy hasn't been tested against measurement."], "values": {"unscreened_plasma_energy_of_free_electrons_eV": 5.3, "least_unscreened_plasma_energy_over_polarisations_eV": 4.82, "polarisation_of_plasmon_and_onset": "along a", "lowest_plasmon_eV": 18.76, "interband_onset_eV": null, "reflectance_percent": {"450 nm": 53, "550 nm": 55, "633 nm": 54, "650 nm": 54}, "permittivity_at_633_nm": {"ε1": -1.5, "ε2": 18}, "interband_ε2": {"0.5 eV": 48, "0.75 eV": 22, "1 eV": 18, "1.25 eV": 17, "1.5 eV": 17, "2 eV": 18, "3 eV": 10, "5 eV": 6.3}, "plasmonic_quality_−ε1/ε2_at_633_nm": 0.08, "colour_CIELAB": {"L*": 79, "a*": -2, "b*": 2, "C*": 3}, "sunlight_absorbed_by_an_opaque_piece_percent": 39, "daylight_through_a_10_nm_film_percent": 25, "width_of_hyperbolic_range_eV": 0.0, "absorption_of_a_small_sphere_in_water_um2_per_um3": {"400 to 700 nm": 19, "700 to 1350 nm": 6.9}, "mean_interband_ε2_from_800_to_2500_nm": 21}, "structure": {"cell": {"a": 4.239, "b": 6.048, "c": 12.716}, "sites": [["Rh", "2a", 0, 0, 0], ["Rh", "4i", 0, 0, 0.3389], ["Rh", "4j", 0.5, 0, 0.1686], ["Au", "2d", 0.5, 0, 0.5], ["Zn", "4h", 0, 0.2643, 0.5], ["Zn", "8l", 0, 0.2425, 0.1708]], "relaxed_in": "r²SCAN", "starting_structure": "a calculated one from the Alexandria database"}, "ground_state": {"method": "r²SCAN", "program": "dft", "energy_above_hull_meV_per_atom": 0, "magnetic_order": "none"}, "notes_on_the_results": {"notes": ["The free electrons' plasma energy is 5.30 eV (5.7 along a, 5.3 along b and 4.8 along c). The plasmon is given for light polarised along a, where the crystal conducts best. That polarisation's ε₁ first rises through zero at 4.24 eV, but with an ε₂ of 6.5 that is too damped to count as a plasmon. The lowest zero that is sharp, or has little loss, is the plasmon at 18.76 eV.", "Up to 8 eV, the mean ε₂ of the transitions between bands has a local peak of 8.4 at 5.3 eV. For light polarised along a, the ε₂ of the transitions between bands is already over 1 at 0.3 eV, the lowest energy that is looked at, so no onset is given. A clear window, in which it stays under 1 just above the plasmon, is looked for only where the plasmon lies under 5 eV.", "Between 0.5 and 5 eV, a small sphere of it in water absorbs with its most prominent peak at 4.47 eV, where its cross-section for each volume is 55 μm² per μm³ and ε is 0.50 + 5.9i. The sphere's plasmon needs ε₁ near −3.5 and a small ε₂.", "From 5.62 eV to 5.96 eV, ε₁ is negative for one polarisation and positive for another, and that is the widest of several such stretches. But to count as hyperbolic it has to be larger in size than ε₂ in both, and no such range is 0.05 eV wide. Within that stretch it comes nearest at 5.72 eV, where ε is −0.36 + 6.2i along a, 0.17 + 6.3i along b and −0.45 + 6.2i along c."]}, "run_times": {"this_property": ["r²SCAN single point with independent-particle optics (12 atoms, 360 k-points, 180-point k-mesh for the optics, 167 bands, k·p interpolation between the k-points): 3.0 min on 4 vCPUs (AMD EPYC)."]}}